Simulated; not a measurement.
{"formula": "Zr4CuC2N", "space_group": "R-3m", "property": "electric field gradients and quadrupole couplings", "method": {"name": "r²SCAN", "program": "dft", "known_error": "In our tests on 74 crystals, 83 quadrupole couplings of various elements lay typically 10% from the measured ones, and within 25% four times in five, though small ones can be far off."}, "notes": ["The gradients are for atoms at rest. Vzz is the tensor's principal value of largest size. A coupling is the size of eQVzz/h, for the isotope's tabulated quadrupole moment Q (Stone, IAEA, INDC(NDS)-0833, 2021). A site's number counts its element's sites in the structure's order.", "At Zr1, Zr2, C and N, a coarser mesh of k-points may change the gradient by up to a quarter, or by 0.04 × 10²¹ V/m² where it is small."], "values": {"sites": {"Zr1": {"Vzz_1e21_V_per_m2": 0.29, "asymmetry": 0.0, "isotope": "91Zr", "quadrupole_coupling_size_MHz": 1.24, "highest_NQR_line_MHz": 0.372}, "Zr2": {"Vzz_1e21_V_per_m2": 5.7, "asymmetry": 0.0, "isotope": "91Zr", "quadrupole_coupling_size_MHz": 24.2, "highest_NQR_line_MHz": 7.27}, "Cu": {"Vzz_1e21_V_per_m2": -2.92, "asymmetry": 0.0, "Vzz_axis": "along c", "isotope": "63Cu", "quadrupole_coupling_size_MHz": 15.5, "highest_NQR_line_MHz": 7.77}, "C": {"Vzz_1e21_V_per_m2": 0.16, "asymmetry": 0.0}, "N": {"Vzz_1e21_V_per_m2": -0.58, "asymmetry": 0.0, "isotope": "14N", "quadrupole_coupling_size_MHz": 0.287, "highest_NQR_line_MHz": 0.215}}}, "structure": {"cell": {"a": 3.318, "c": 35.743}, "sites": [["Zr", "6c", 0, 0, 0.1291], ["Zr", "6c", 0, 0, 0.3891], ["Cu", "3a", 0, 0, 0], ["C", "6c", 0, 0, 0.2419], ["N", "3b", 0, 0, 0.5]], "relaxed_in": "r²SCAN", "starting_structure": "a calculated one, made by putting other elements into a structure from the Materials Project or the Crystallography Open Database and relaxing it with the learned potential PET-OMat"}, "ground_state": {"method": "r²SCAN", "program": "dft", "energy_above_hull_meV_per_atom": 90, "magnetic_order": "none"}, "notes_on_the_results": {"notes": ["By Löwdin's projections, Cu's d orbitals hold 9.68 electrons, and dxy + dx²−y² − (dxz + dyz)/2 − dz² is +0.04, with z along the axis of Vzz. These counts move charge from anions to cations, so they compare only between sites with like neighbours, and to about 0.03 electron. A positive imbalance makes Vzz more positive, but uneven p orbitals, which aren't counted, often outweigh it."]}, "run_times": {"this_property": ["r²SCAN single point with electric field gradients, 2 runs (8 atoms): 9 s (2,000 k-points) and 14 s (4,563 k-points) on 16 vCPUs (AMD EPYC).", "r²SCAN single point (8 atoms, 1,024 k-points): 20 s on 4 vCPUs (AMD EPYC).", "Together these used 7.5 vCPU-minutes."]}}